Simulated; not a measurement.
{"formula": "Sr2Ga2Al", "space_group": "C2/m", "property": "electric field gradients and quadrupole couplings", "method": {"name": "r²SCAN", "program": "dft", "known_error": "In our tests on 74 crystals, 83 quadrupole couplings of various elements lay typically 10% from the measured ones, and within 25% four times in five, though small ones can be far off."}, "notes": ["The gradients are for atoms at rest. Vzz is the tensor's principal value of largest size. A coupling is the size of eQVzz/h, for the isotope's tabulated quadrupole moment Q (Stone, IAEA, INDC(NDS)-0833, 2021). A site's number counts its element's sites in the structure's order."], "caution": "Some of these results are doubtful; see the notes after them.", "structure": {"cell": {"a": 12.126, "b": 4.411, "c": 11.599, "beta": 113.8}, "sites": [["Sr", "4i", 0.108, 0, 0.4015], ["Sr", "4i", 0.2914, 0, 0.8559], ["Ga", "4i", 0.033, 0, 0.9106], ["Ga", "4i", 0.3908, 0, 0.3852], ["Al", "4i", 0.4404, 0, 0.1852]], "relaxed_in": "r²SCAN", "starting_structure": "a calculated one from the Alexandria database"}, "values": {"sites": {"Sr1": {"Vzz_1e21_V_per_m2": -3.03, "asymmetry": 0.29, "isotope": "87Sr", "quadrupole_coupling_size_MHz": 22.4, "highest_NQR_line_MHz": 3.7}, "Sr2": {"Vzz_1e21_V_per_m2": -1.83, "asymmetry": 0.15, "isotope": "87Sr", "quadrupole_coupling_size_MHz": 13.5, "highest_NQR_line_MHz": 2.25}, "Ga1": {"Vzz_1e21_V_per_m2": 5.22, "asymmetry": 0.15, "isotope": "69Ga", "quadrupole_coupling_size_MHz": 21.6, "highest_NQR_line_MHz": 10.8}, "Ga2": {"Vzz_1e21_V_per_m2": -8.2, "asymmetry": 0.73, "isotope": "69Ga", "quadrupole_coupling_size_MHz": 33.9, "highest_NQR_line_MHz": 18.4}, "Al": {"Vzz_1e21_V_per_m2": 1.82, "asymmetry": 0.4, "Vzz_axis": "at 85° to its shortest bond (to Ga)", "isotope": "27Al", "quadrupole_coupling_size_MHz": 6.47, "highest_NQR_line_MHz": 1.88}}}, "ground_state": {"method": "r²SCAN", "program": "dft", "energy_above_hull_meV_per_atom": 38, "magnetic_order": "none"}, "notes_on_the_results": {"notes": ["By Löwdin's projections, Al's p orbital along the axis of Vzz holds 0.77 electrons, and the two across it 0.74 each on average. These counts move charge from anions to cations, so they compare only between sites with like neighbours, and to about 0.03 electron. In our tests an imbalance of under 0.2 electron followed the gradient poorly.", "At Sr1, Sr2, Ga1 and Ga2, a coarser mesh of k-points may change the gradient by up to a quarter, or by 0.04 × 10²¹ V/m² where it is small.", "The remaining notes are on the crystal's structure and ground state.", "Another structure of this formula, one from Alexandria in space group C2/m too but with its atoms arranged differently, lies 12 meV per atom below the crystal."]}, "run_times": {"this_property": ["r²SCAN single point with electric field gradients, 2 runs (10 atoms): 8 s (675 k-points) and 25 s (1,600 k-points) on 16 vCPUs (AMD EPYC).", "r²SCAN single point (10 atoms, 384 k-points): 23 s on 16 vCPUs (Intel Xeon).", "Together these used 15 vCPU-minutes."]}}